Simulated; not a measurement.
{"material": "amorphous Ta₀.₆Si₀.₄O₂.₃ on In₂AsP", "family": "amorphous insulators on silicon, germanium and other cubic channels", "design": {"channel": "In2AsP", "host": "Ta", "guest": "Si", "share": 0.4, "nitrogen": 0}, "what": "one periodic stack of amorphous Ta₀.₆Si₀.₄O₂.₃ and In₂AsP(001), with two interfaces", "formula": "In48Ta28As20O120P20Si19", "method": "A stack is periodic, with two abrupt interfaces on In₂AsP(001), and has no native oxide, interlayer, hydrogen or fixed charge. Both of the channel's faces end in In. The insulator has just enough extra anions to take the electrons of the faces' cut bonds. The channel is an unstrained, ordered cell of eight atoms, and not a random alloy. The insulator was melted and quenched between the faces by the learned potential PET-MAD, with every mass set to 25 u, under restraints that keep the channel whole, its back bonds free of anions, the anions apart and the film unpolarised. Then r²SCAN relaxed it for up to about eight steps at one k-point, with the channel's inner planes held, and lined up the two sides by the potentials at their atoms. The insulator's edges are medians over 6 cells of the glass alone, which PET-MAD quenched and r²SCAN relaxed. They are from PBE0 with 1/ε∞ of exact exchange, in one snapshot of PET-MAD's zero-point and 300 K vibrations. The channel's edges are HSE06's at r²SCAN's lattice, with the valence edge raised as spin–orbit coupling raises r²SCAN's. The code is our DFT code, but for the channel's lattice and spin–orbit shift and the glass's ε∞, which are VASP's.", "check_against_measurements": {"summary": "This method failed its check, against internal photoemission from one group on 12 channels and photoemission from seven groups on silicon. Between channels, a change in the insulator's conduction edge over the channel's valence edge was 0.68 eV off (root mean square), where 0.5 was allowed and predicting no change gives 0.70. A change of insulator was 0.69 eV off for electrons, against 0.64, and 0.87 for holes, against 0.92. Without silica, both were about twice as far off as predicting no change. Against internal photoemission, the conduction edges of insulators other than silica lay 0.5 eV too low on silicon, on average, and 0.5 eV too high on germanium. Barriers for holes were 0.7 eV too high on average, and Al₂O₃'s and HfO₂'s on silicon 0.9 to 2.3 eV too high. Nine of the alloy channels weren't compared, SiGe among them. The channel's gap, which the barrier for electrons subtracts, is unchecked, as are the density, the permittivity and the bonds.", "properties": {}}, "caveats": ["The potential feels no long-range field, and it sets where the ions near the interface end up, and so the interface's dipole. Melting eight pairs again in r²SCAN moved their mean barriers by up to 0.7 eV, and the standard errors leave that out.", "A stack has a gap if r²SCAN gives it over 0.3 eV at its one k-point. The others are averaged in, and the mean is unsound if they are the majority.", "By our own rule, a cell is partly crystallised if its cations' strongest Bragg peak is over half a perfect crystal's. Glassy ones have 0.15 to 0.4 of it, and some lie between.", "The hybrid's gaps of these glasses can miss those of real films by about 2 eV either way. Silica's is 9.9 eV against a measured 8.9 (Afanas'ev and Stesmans, 2000)."], "this_stack": {"electron_barrier_ev": 2.661, "hole_barrier_ev": 2.976, "r2scan_gap_at_one_k_point_ev": 1.473}, "mean_of_all_stacks": {"electron_barrier_ev": 2.544, "hole_barrier_ev": 3.091, "percent_with_a_gap": 100.0}, "partly_crystallised": false, "strongest_bragg_peak_of_the_cations": 0.21, "mean_atom_of_the_channel_faces": {"bonds_to_insulator_anions": 2.688, "bonds_to_insulator_cations": 0.062, "bonds_along_the_face": 0.0, "share_with_under_four_bonds": 0.0}, "largest_force_left_ev_angstrom": 0.249, "quench_ps": 13.8, "structure_from_learned_potential": {"lattice_angstrom": [[12.012, 0.0, 0.0], [0.0, 12.012, 0.0], [0.0, 0.0, 33.713]], "sites_fractional": [["In", 0.0177, 0.0125, 0.4446], ["In", 0.252, 0.2572, 0.4538], ["In", 0.9939, 0.4967, 0.4392], ["In", 0.2325, 0.7161, 0.4371], ["In", 0.5275, 0.0154, 0.4416], ["In", 0.7438, 0.2684, 0.4417], ["In", 0.5094, 0.462, 0.4529], ["In", 0.7745, 0.7916, 0.4502], ["P", 0.1306, 0.3706, 0.4026], ["As", 0.3765, 0.1327, 0.4047], ["P", 0.1278, 0.8729, 0.4018], ["As", 0.3849, 0.6015, 0.4006], ["P", 0.6226, 0.3783, 0.3953], ["As", 0.8775, 0.1299, 0.4009], ["P", 0.6344, 0.8758, 0.4002], ["As", 0.8703, 0.6377, 0.4011], ["In", 0.0077, 0.2512, 0.3566], ["In", 0.2502, 0.0025, 0.3579], ["In", 0.0049, 0.7511, 0.3557], ["In", 0.2461, 0.4972, 0.356], ["In", 0.5013, 0.2485, 0.3551], ["In", 0.7507, 0.004, 0.3557], ["In", 0.5018, 0.7445, 0.3582], ["In", 0.7488, 0.5072, 0.3554], ["P", 0.125, 0.125, 0.3118], ["As", 0.375, 0.375, 0.3118], ["P", 0.125, 0.625, 0.3118], ["As", 0.375, 0.875, 0.3118], ["P", 0.625, 0.125, 0.3118], ["As", 0.875, 0.375, 0.3118], ["P", 0.625, 0.625, 0.3118], ["As", 0.875, 0.875, 0.3118], ["In", 0.004, 0.0, 0.2672], ["In", 0.246, 0.25, 0.2672], ["In", 0.004, 0.5, 0.2672], ["In", 0.246, 0.75, 0.2672], ["In", 0.504, 0.0, 0.2672], ["In", 0.746, 0.25, 0.2672], ["In", 0.504, 0.5, 0.2672], ["In", 0.746, 0.75, 0.2672], ["P", 0.125, 0.375, 0.2227], ["As", 0.375, 0.125, 0.2227], ["P", 0.125, 0.875, 0.2227], ["As", 0.375, 0.625, 0.2227], ["P", 0.625, 0.375, 0.2227], ["As", 0.875, 0.125, 0.2227], ["P", 0.625, 0.875, 0.2227], ["As", 0.875, 0.625, 0.2227], ["In", 0.004, 0.25, 0.1781], ["In", 0.246, 0.0, 0.1781], ["In", 0.004, 0.75, 0.1781], ["In", 0.246, 0.5, 0.1781], ["In", 0.504, 0.25, 0.1781], ["In", 0.746, 0.0, 0.1781], ["In", 0.504, 0.75, 0.1781], ["In", 0.746, 0.5, 0.1781], ["P", 0.125, 0.125, 0.1336], ["As", 0.375, 0.375, 0.1336], ["P", 0.125, 0.625, 0.1336], ["As", 0.375, 0.875, 0.1336], ["P", 0.625, 0.125, 0.1336], ["As", 0.875, 0.375, 0.1336], ["P", 0.625, 0.625, 0.1336], ["As", 0.875, 0.875, 0.1336], ["In", 0.0026, 0.0078, 0.089], ["In", 0.2445, 0.2459, 0.0871], ["In", 0.0096, 0.4924, 0.0903], ["In", 0.2563, 0.7425, 0.0901], ["In", 0.5033, 0.9991, 0.0884], ["In", 0.7436, 0.2517, 0.09], ["In", 0.4939, 0.5097, 0.0892], ["In", 0.7394, 0.7526, 0.0897], ["P", 0.1226, 0.374, 0.0413], ["As", 0.3728, 0.1155, 0.0428], ["P", 0.1334, 0.8754, 0.0518], ["As", 0.3938, 0.6491, 0.0401], ["P", 0.6, 0.361, 0.0511], ["As", 0.8901, 0.1524, 0.0449], ["P", 0.618, 0.8688, 0.0415], ["As", 0.8628, 0.6114, 0.05], ["In", 0.9643, 0.3136, 0.9899], ["In", 0.2564, 0.972, 0.0009], ["In", 0.0068, 0.7451, 0.0186], ["In", 0.259, 0.5072, 0.008], ["In", 0.4927, 0.242, 0.9961], ["In", 0.7607, 0.0055, 0.0165], ["In", 0.5508, 0.748, 0.9777], ["In", 0.7149, 0.4929, 0.0118], ["Si", 0.9054, 0.9313, 0.525], ["Si", 0.983, 0.7559, 0.8655], ["O", 0.4642, 0.3665, 0.6437], ["O", 0.1826, 0.4971, 0.9284], ["O", 0.2796, 0.683, 0.896], ["O", 0.5771, 0.5678, 0.9748], ["Si", 0.3293, 0.6922, 0.5252], ["O", 0.2463, 0.9366, 0.895], ["O", 0.9098, 0.82, 0.5539], ["O", 0.4865, 0.77, 0.6389], ["O", 0.5038, 0.7886, 0.9187], ["O", 0.868, 0.2026, 0.7885], ["O", 0.4569, 0.973, 0.4946], ["Ta", 0.0793, 0.0872, 0.7016], ["Ta", 0.4053, 0.9935, 0.8159], ["O", 0.6726, 0.353, 0.6763], ["Si", 0.5421, 0.3154, 0.6783], ["Ta", 0.7731, 0.4537, 0.703], ["O", 0.6285, 0.8077, 0.4966], ["Ta", 0.6045, 0.8317, 0.6145], ["Ta", 0.1225, 0.9937, 0.865], ["O", 0.5927, 0.4599, 0.8657], ["O", 0.6974, 0.3903, 0.7545], ["Ta", 0.2841, 0.5139, 0.8852], ["O", 0.1692, 0.4759, 0.5253], ["O", 0.8034, 0.3668, 0.5416], ["Si", 0.1152, 0.5976, 0.5186], ["O", 0.6321, 0.3508, 0.4856], ["O", 0.7687, 0.4402, 0.9098], ["O", 0.9667, 0.4692, 0.9583], ["O", 0.367, 0.0361, 0.6227], ["O", 0.6649, 0.3605, 0.5995], ["O", 0.3615, 0.3913, 0.4756], ["Ta", 0.4692, 0.0389, 0.6627], ["Si", 0.7269, 0.4706, 0.8659], ["O", 0.0052, 0.222, 0.9421], ["O", 0.6026, 0.5706, 0.6338], ["O", 0.3449, 0.7411, 0.4811], ["O", 0.7857, 0.9974, 0.5306], ["O", 0.0665, 0.9003, 0.7291], ["O", 0.105, 0.2001, 0.588], ["O", 0.6382, 0.5105, 0.5503], ["O", 0.1703, 0.4677, 0.8453], ["O", 0.2591, 0.2719, 0.734], ["Ta", 0.1144, 0.1532, 0.5315], ["O", 0.5603, 0.9843, 0.8225], ["Si", 0.9608, 0.107, 0.7942], ["O", 0.3357, 0.357, 0.8818], ["O", 0.1043, 0.6142, 0.4697], ["Si", 0.7282, 0.108, 0.5114], ["O", 0.1607, 0.0904, 0.9747], ["O", 0.5685, 0.8024, 0.7191], ["O", 0.4115, 0.1965, 0.9411], ["O", 0.7038, 0.0168, 0.8784], ["O", 0.4286, 0.66, 0.7029], ["Ta", 0.8913, 0.6795, 0.7714], ["O", 0.7765, 0.3852, 0.8334], ["Si", 0.6911, 0.6936, 0.8325], ["Ta", 0.5847, 0.9133, 0.8736], ["Ta", 0.3448, 0.818, 0.9103], ["O", 0.0522, 0.698, 0.759], ["Si", 0.0917, 0.1237, 0.9365], ["O", 0.3999, 0.8656, 0.7798], ["O", 0.907, 0.8959, 0.4771], ["O", 0.3247, 0.8495, 0.9642], ["O", 0.3986, 0.7806, 0.5518], ["O", 0.4193, 0.8817, 0.8608], ["O", 0.1314, 0.6285, 0.9885], ["O", 0.0178, 0.0896, 0.8367], ["O", 0.7833, 0.9871, 0.9509], ["Ta", 0.8453, 0.8297, 0.948], ["O", 0.8895, 0.3789, 0.4678], ["Si", 0.5612, 0.4035, 0.7598], ["O", 0.7165, 0.2279, 0.9143], ["Si", 0.4924, 0.4739, 0.9547], ["O", 0.0055, 0.0224, 0.5297], ["Ta", 0.7106, 0.5064, 0.6047], ["Ta", 0.6267, 0.3367, 0.5426], ["O", 0.8885, 0.8749, 0.0007], ["O", 0.1309, 0.1216, 0.4729], ["O", 0.4989, 0.3549, 0.7213], ["O", 0.9287, 0.0303, 0.7054], ["O", 0.6648, 0.0947, 0.4688], ["O", 0.8866, 0.3707, 0.7273], ["Si", 0.931, 0.9273, 0.7381], ["O", 0.7002, 0.764, 0.6501], ["O", 0.2074, 0.2735, 0.8088], ["O", 0.5307, 0.5345, 0.7678], ["O", 0.391, 0.1062, 0.7754], ["O", 0.4038, 0.1183, 0.8578], ["Ta", 0.8617, 0.3645, 0.7868], ["O", 0.221, 0.0645, 0.7233], ["O", 0.8286, 0.1926, 0.4958], ["O", 0.1234, 0.0396, 0.6495], ["Si", 0.3319, 0.3617, 0.6343], ["O", 0.896, 0.8211, 0.8942], ["O", 0.5132, 0.359, 0.8016], ["O", 0.231, 0.0296, 0.8183], ["O", 0.1972, 0.6928, 0.5364], ["O", 0.2474, 0.7762, 0.7259], ["O", 0.4032, 0.4125, 0.9841], ["Ta", 0.5772, 0.6801, 0.6835], ["Ta", 0.3361, 0.2074, 0.895], ["O", 0.9951, 0.6159, 0.5387], ["O", 0.0594, 0.4802, 0.6775], ["O", 0.0659, 0.1342, 0.7632], ["O", 0.3722, 0.5634, 0.5305], ["O", 0.2678, 0.4196, 0.6719], ["O", 0.9309, 0.7223, 0.8235], ["O", 0.5613, 0.6591, 0.8297], ["Ta", 0.2153, 0.1101, 0.6111], ["O", 0.6879, 0.8031, 0.8603], ["Ta", 0.5009, 0.5142, 0.8236], ["O", 0.3015, 0.4098, 0.5912], ["Ta", 0.1599, 0.3733, 0.7091], ["Si", 0.1139, 0.7705, 0.7258], ["O", 0.9123, 0.9861, 0.7806], ["O", 0.9526, 0.7104, 0.9584], ["O", 0.7598, 0.5976, 0.8564], ["O", 0.0054, 0.3616, 0.8092], ["Ta", 0.319, 0.4111, 0.5336], ["O", 0.7839, 0.3509, 0.9792], ["Si", 0.1371, 0.3915, 0.8077], ["O", 0.4037, 0.9409, 0.6991], ["O", 0.0689, 0.7175, 0.6836], ["O", 0.0088, 0.2728, 0.5239], ["Ta", 0.051, 0.5839, 0.9421], ["Ta", 0.6706, 0.6502, 0.5214], ["O", 0.5208, 0.1807, 0.6769], ["O", 0.6297, 0.1276, 0.9828], ["O", 0.2383, 0.2617, 0.5191], ["O", 0.8295, 0.4984, 0.6468], ["O", 0.2896, 0.2329, 0.6348], ["O", 0.5827, 0.3698, 0.9472], ["O", 0.5826, 0.5945, 0.4814], ["O", 0.6136, 0.7421, 0.5665], ["Ta", 0.2406, 0.1536, 0.7724], ["O", 0.0326, 0.6493, 0.8892], ["O", 0.6658, 0.5718, 0.7088], ["Ta", 0.5135, 0.8696, 0.529], ["O", 0.3579, 0.5529, 0.8352], ["O", 0.0386, 0.0167, 0.9129], ["O", 0.539, 0.9998, 0.9212], ["O", 0.8778, 0.601, 0.7102], ["O", 0.1844, 0.1573, 0.8992], ["O", 0.7399, 0.7098, 0.7887], ["O", 0.8016, 0.6713, 0.494], ["O", 0.8783, 0.5267, 0.7812], ["O", 0.0753, 0.8511, 0.8529], ["O", 0.5967, 0.9745, 0.6455], ["Si", 0.7162, 0.3448, 0.9376], ["Si", 0.9182, 0.6877, 0.5689], ["Ta", 0.6714, 0.0819, 0.9299], ["O", 0.7959, 0.6262, 0.5713], ["O", 0.7157, 0.7568, 0.9533], ["Ta", 0.9744, 0.6031, 0.6662], ["O", 0.2241, 0.0543, 0.5588], ["O", 0.9654, 0.6683, 0.6137], ["O", 0.8664, 0.8128, 0.7356], ["O", 0.5684, 0.9485, 0.5711], ["Si", 0.8874, 0.3131, 0.5108], ["O", 0.0774, 0.2431, 0.6917], ["Ta", 0.4058, 0.8063, 0.7283], ["O", 0.4703, 0.3475, 0.5445], ["O", 0.1474, 0.4396, 0.7607], ["O", 0.4221, 0.5253, 0.9184], ["O", 0.6535, 0.178, 0.5424]]}, "structure_after_r2scan": {"lattice_angstrom": [[12.012, 0.0, 0.0], [0.0, 12.012, 0.0], [0.0, 0.0, 33.713]], "sites_fractional": [["In", 0.0145, 0.0058, 0.4488], ["In", 0.2542, 0.2581, 0.4512], ["In", 0.9952, 0.4924, 0.4414], ["In", 0.2439, 0.7163, 0.4424], ["In", 0.5285, 0.0153, 0.4378], ["In", 0.7459, 0.2602, 0.4429], ["In", 0.5141, 0.4474, 0.4527], ["In", 0.7622, 0.7785, 0.449], ["P", 0.1308, 0.372, 0.4024], ["As", 0.3774, 0.1345, 0.403], ["P", 0.1323, 0.8706, 0.4058], ["As", 0.3895, 0.6021, 0.4034], ["P", 0.6278, 0.3722, 0.3952], ["As", 0.8807, 0.1249, 0.4026], ["P", 0.634, 0.8731, 0.3977], ["As", 0.8721, 0.6321, 0.4023], ["In", 0.0064, 0.2499, 0.3571], ["In", 0.2485, 0.0002, 0.3584], ["In", 0.0071, 0.7515, 0.3575], ["In", 0.2487, 0.5017, 0.3568], ["In", 0.502, 0.2487, 0.3541], ["In", 0.7522, 0.0044, 0.3556], ["In", 0.4998, 0.7439, 0.3578], ["In", 0.7502, 0.507, 0.3554], ["P", 0.125, 0.125, 0.3118], ["As", 0.375, 0.375, 0.3118], ["P", 0.125, 0.625, 0.3118], ["As", 0.375, 0.875, 0.3118], ["P", 0.625, 0.125, 0.3118], ["As", 0.875, 0.375, 0.3118], ["P", 0.625, 0.625, 0.3118], ["As", 0.875, 0.875, 0.3118], ["In", 0.004, 0.0, 0.2672], ["In", 0.246, 0.25, 0.2672], ["In", 0.004, 0.5, 0.2672], ["In", 0.246, 0.75, 0.2672], ["In", 0.504, 0.0, 0.2672], ["In", 0.746, 0.25, 0.2672], ["In", 0.504, 0.5, 0.2672], ["In", 0.746, 0.75, 0.2672], ["P", 0.125, 0.375, 0.2227], ["As", 0.375, 0.125, 0.2227], ["P", 0.125, 0.875, 0.2227], ["As", 0.375, 0.625, 0.2227], ["P", 0.625, 0.375, 0.2227], ["As", 0.875, 0.125, 0.2227], ["P", 0.625, 0.875, 0.2227], ["As", 0.875, 0.625, 0.2227], ["In", 0.004, 0.25, 0.1781], ["In", 0.246, 0.0, 0.1781], ["In", 0.004, 0.75, 0.1781], ["In", 0.246, 0.5, 0.1781], ["In", 0.504, 0.25, 0.1781], ["In", 0.746, 0.0, 0.1781], ["In", 0.504, 0.75, 0.1781], ["In", 0.746, 0.5, 0.1781], ["P", 0.125, 0.125, 0.1336], ["As", 0.375, 0.375, 0.1336], ["P", 0.125, 0.625, 0.1336], ["As", 0.375, 0.875, 0.1336], ["P", 0.625, 0.125, 0.1336], ["As", 0.875, 0.375, 0.1336], ["P", 0.625, 0.625, 0.1336], ["As", 0.875, 0.875, 0.1336], ["In", 0.9999, 0.0117, 0.0892], ["In", 0.2412, 0.2497, 0.0863], ["In", 0.0057, 0.497, 0.089], ["In", 0.2516, 0.7469, 0.0896], ["In", 0.5, 0.0021, 0.0872], ["In", 0.7415, 0.2531, 0.0893], ["In", 0.4909, 0.5133, 0.0884], ["In", 0.7401, 0.7515, 0.0891], ["P", 0.1211, 0.3806, 0.039], ["As", 0.3686, 0.121, 0.0411], ["P", 0.1264, 0.8781, 0.051], ["As", 0.3948, 0.6592, 0.0399], ["P", 0.5975, 0.3648, 0.0496], ["As", 0.8938, 0.1619, 0.0443], ["P", 0.6232, 0.8742, 0.0403], ["As", 0.8629, 0.6166, 0.0459], ["In", 0.9618, 0.3243, 0.9865], ["In", 0.2434, 0.9818, 0.0004], ["In", 0.0019, 0.7541, 0.0124], ["In", 0.2572, 0.5203, 0.0075], ["In", 0.4843, 0.2542, 0.9943], ["In", 0.778, 0.0024, 0.0169], ["In", 0.5599, 0.7595, 0.9763], ["In", 0.7125, 0.4965, 0.0101], ["Si", 0.8981, 0.9197, 0.5202], ["Si", 0.9851, 0.7537, 0.8583], ["O", 0.4707, 0.3783, 0.646], ["O", 0.1836, 0.5122, 0.9231], ["O", 0.2818, 0.6958, 0.892], ["O", 0.5787, 0.5802, 0.9725], ["Si", 0.3282, 0.6796, 0.5359], ["O", 0.2282, 0.943, 0.8937], ["O", 0.9104, 0.8108, 0.5494], ["O", 0.4608, 0.7689, 0.6402], ["O", 0.4969, 0.815, 0.9199], ["O", 0.8659, 0.2196, 0.786], ["O", 0.4316, 0.9522, 0.4828], ["Ta", 0.0776, 0.0962, 0.6982], ["Ta", 0.406, 0.0169, 0.8167], ["O", 0.6822, 0.4006, 0.6724], ["Si", 0.5716, 0.3184, 0.67], ["Ta", 0.785, 0.4935, 0.7067], ["O", 0.6151, 0.792, 0.4909], ["Ta", 0.5595, 0.8302, 0.6047], ["Ta", 0.1127, 0.0004, 0.8604], ["O", 0.5903, 0.4777, 0.8571], ["O", 0.7038, 0.3962, 0.7499], ["Ta", 0.2879, 0.5296, 0.8806], ["O", 0.1706, 0.4627, 0.5263], ["O", 0.8057, 0.3536, 0.5441], ["Si", 0.1173, 0.5849, 0.5196], ["O", 0.6385, 0.3423, 0.4873], ["O", 0.76, 0.4555, 0.9051], ["O", 0.9691, 0.4794, 0.9549], ["O", 0.3673, 0.0173, 0.6092], ["O", 0.6629, 0.3528, 0.6023], ["O", 0.3646, 0.387, 0.4766], ["Ta", 0.4686, 0.0686, 0.6485], ["Si", 0.7237, 0.4881, 0.8607], ["O", 0.988, 0.2239, 0.9396], ["O", 0.6028, 0.5797, 0.635], ["O", 0.3555, 0.7347, 0.492], ["O", 0.7827, 0.9871, 0.5309], ["O", 0.0586, 0.9242, 0.7219], ["O", 0.1537, 0.2117, 0.5844], ["O", 0.6419, 0.4996, 0.5543], ["O", 0.1772, 0.491, 0.8386], ["O", 0.2565, 0.2831, 0.7328], ["Ta", 0.1217, 0.1469, 0.5286], ["O", 0.5587, 0.0101, 0.8285], ["Si", 0.9546, 0.1181, 0.7898], ["O", 0.3235, 0.3688, 0.8808], ["O", 0.1158, 0.6084, 0.4712], ["Si", 0.7237, 0.098, 0.5126], ["O", 0.1394, 0.09, 0.9724], ["O", 0.5728, 0.8447, 0.7102], ["O", 0.3855, 0.2116, 0.9429], ["O", 0.7165, 0.9839, 0.8872], ["O", 0.4365, 0.6954, 0.7106], ["Ta", 0.895, 0.7004, 0.7644], ["O", 0.7812, 0.4048, 0.8292], ["Si", 0.691, 0.7036, 0.824], ["Ta", 0.5762, 0.9203, 0.8761], ["Ta", 0.3348, 0.8329, 0.909], ["O", 0.056, 0.7294, 0.7529], ["Si", 0.0739, 0.1247, 0.9335], ["O", 0.4096, 0.8997, 0.7754], ["O", 0.8895, 0.8831, 0.4732], ["O", 0.3081, 0.8598, 0.9625], ["O", 0.3952, 0.7711, 0.5614], ["O", 0.4066, 0.9015, 0.8601], ["O", 0.1302, 0.6405, 0.9849], ["O", 0.0064, 0.0969, 0.8329], ["O", 0.7894, 0.0114, 0.9535], ["Ta", 0.8466, 0.8532, 0.9378], ["O", 0.8988, 0.3671, 0.471], ["Si", 0.5668, 0.3756, 0.7529], ["O", 0.7136, 0.2393, 0.91], ["Si", 0.4915, 0.4876, 0.9524], ["O", 0.0017, 0.0096, 0.5174], ["Ta", 0.709, 0.5017, 0.6102], ["Ta", 0.6319, 0.3284, 0.5445], ["O", 0.8949, 0.8835, 0.9928], ["O", 0.1355, 0.1256, 0.4715], ["O", 0.5336, 0.2986, 0.7162], ["O", 0.9207, 0.0516, 0.6997], ["O", 0.6583, 0.0883, 0.4706], ["O", 0.9006, 0.3929, 0.7245], ["Si", 0.921, 0.9471, 0.7309], ["O", 0.6719, 0.7835, 0.6399], ["O", 0.1914, 0.2887, 0.8064], ["O", 0.5027, 0.4958, 0.7521], ["O", 0.3856, 0.1321, 0.7776], ["O", 0.3916, 0.1362, 0.8586], ["Ta", 0.8599, 0.3776, 0.7819], ["O", 0.2164, 0.0758, 0.7228], ["O", 0.826, 0.1818, 0.4972], ["O", 0.1247, 0.0444, 0.6473], ["Si", 0.3463, 0.3407, 0.6344], ["O", 0.8879, 0.8153, 0.8839], ["O", 0.5353, 0.3461, 0.7982], ["O", 0.2259, 0.0408, 0.8176], ["O", 0.1941, 0.6787, 0.5413], ["O", 0.2504, 0.821, 0.7194], ["O", 0.4045, 0.4283, 0.9831], ["Ta", 0.5773, 0.7088, 0.6816], ["Ta", 0.318, 0.2207, 0.8953], ["O", 0.9914, 0.6009, 0.5356], ["O", 0.0743, 0.496, 0.6722], ["O", 0.059, 0.1472, 0.7598], ["O", 0.3714, 0.5516, 0.5383], ["O", 0.2685, 0.4022, 0.6674], ["O", 0.9529, 0.6965, 0.8168], ["O", 0.5895, 0.6394, 0.8024], ["Ta", 0.2245, 0.0918, 0.6074], ["O", 0.6346, 0.7909, 0.8536], ["Ta", 0.5057, 0.5091, 0.8101], ["O", 0.3065, 0.3792, 0.5911], ["Ta", 0.1572, 0.3822, 0.7049], ["Si", 0.1185, 0.7984, 0.7188], ["O", 0.9015, 0.0012, 0.7743], ["O", 0.9521, 0.7279, 0.9509], ["O", 0.7595, 0.6148, 0.8513], ["O", 0.0003, 0.401, 0.804], ["Ta", 0.3232, 0.3983, 0.5345], ["O", 0.7811, 0.3625, 0.9744], ["Si", 0.136, 0.4138, 0.8024], ["O", 0.415, 0.989, 0.6923], ["O", 0.0807, 0.7377, 0.6771], ["O", 0.0048, 0.2528, 0.5298], ["Ta", 0.0514, 0.596, 0.9382], ["Ta", 0.667, 0.6359, 0.5227], ["O", 0.5703, 0.19, 0.655], ["O", 0.6226, 0.1448, 0.9798], ["O", 0.2459, 0.2492, 0.5165], ["O", 0.8399, 0.5216, 0.6483], ["O", 0.3348, 0.203, 0.6377], ["O", 0.5793, 0.3824, 0.9436], ["O", 0.5742, 0.5774, 0.4849], ["O", 0.6026, 0.7281, 0.5628], ["Ta", 0.2345, 0.169, 0.7704], ["O", 0.0422, 0.6584, 0.885], ["O", 0.6777, 0.6138, 0.71], ["Ta", 0.4852, 0.8451, 0.5161], ["O", 0.3757, 0.5592, 0.8318], ["O", 0.0213, 0.0189, 0.9085], ["O", 0.5324, 0.0335, 0.9168], ["O", 0.8984, 0.6273, 0.7058], ["O", 0.1681, 0.1622, 0.8974], ["O", 0.7653, 0.7615, 0.7903], ["O", 0.7964, 0.6636, 0.4949], ["O", 0.8365, 0.5505, 0.7669], ["O", 0.0666, 0.8593, 0.8457], ["O", 0.5777, 0.9782, 0.6305], ["Si", 0.7121, 0.3578, 0.933], ["Si", 0.9156, 0.6798, 0.5643], ["Ta", 0.6716, 0.097, 0.93], ["O", 0.7958, 0.619, 0.5729], ["O", 0.7152, 0.7855, 0.9459], ["Ta", 0.9894, 0.6185, 0.66], ["O", 0.1921, 0.0241, 0.5582], ["O", 0.9778, 0.6743, 0.6076], ["O", 0.8633, 0.8293, 0.7278], ["O", 0.5391, 0.9328, 0.557], ["Si", 0.8878, 0.2988, 0.513], ["O", 0.0788, 0.2524, 0.6876], ["Ta", 0.411, 0.8499, 0.7228], ["O", 0.4748, 0.3375, 0.5446], ["O", 0.1515, 0.4567, 0.7558], ["O", 0.4221, 0.5381, 0.9159], ["O", 0.6546, 0.1691, 0.5451]]}, "definitions": "The barrier for holes is the channel's valence edge less the insulator's, and that for electrons is the insulator's conduction edge less the channel's. By our own rule, the glass's valence edge passes over one filled level for every 20 anions, which in oxides usually puts it 0.2 to 0.7 eV under the highest, and with nitrogen can put it further. Its conduction edge passes over up to as many empty levels that are spread over fewer than ten atoms.", "run_times": ["r²SCAN and HSE06 on the channel's crystal in our DFT code (8 atoms): 118 s on 16 vCPUs (AMD EPYC).", "melt, quench and vibrations of the glass with PET-MAD, 6 runs (99 atoms): 1,942 to 2,043 s each on 4 vCPUs (AMD EPYC).", "r²SCAN relaxation of the glass in our DFT code, 6 runs (99 atoms): 217 to 488 s each on 16 vCPUs (AMD EPYC, Intel Xeon).", "levels of the glass in our DFT code, once with HSE06 and twice with dielectric-dependent PBE0, 6 runs (99 atoms): 219 to 528 s each on 16 vCPUs (AMD EPYC, Intel Xeon).", "melt and quench of the insulator on the channel with PET-MAD, 10 runs (255 atoms): 766 to 1,363 s each on 16 vCPUs (AMD EPYC, Intel Xeon).", "r²SCAN relaxation of the stack in our DFT code, 10 runs (255 atoms): 308 to 618 s each on 16 vCPUs (AMD EPYC, Intel Xeon)."]}